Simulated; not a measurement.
{"material": "amorphous Al₇₇Hf₁₄La₉ oxide", "family": "amorphous high-κ oxides", "design": {"base": "Al", "second": "La", "second_percent": 9, "third": "Hf", "third_percent": 14, "fourth": null, "fourth_percent": 0, "nitrogen": 0}, "nominal_atomic_percent": {"Al": 29.96, "Hf": 5.45, "La": 3.5, "O": 61.09}, "method": "One cell of this glass, which learned potentials quenched from the melt and DFT then relaxed. One cell's values scatter about the glass's. Springs kept the hot anions from pairing. So fast a quench leaves more disorder than a real glass has, and the composition may really crystallise or unmix. VASP then calculated the cells in r²SCAN+rVV10 at one k-point, without spin. A cell counts as relaxed if no force is over 0.15 eV/Å. A learned potential proposes how the ions follow a strain or a field, and directions in which it slides are pinned. That can leave one cell's modulus a fifth too high. The moduli are Voigt's averages, an upper bound. Neighbours are counted within 1.32 times the cation's usual distance to its three nearest anions, and their means are over the cations. The mean bond length averages each kind of bond's median. The formation energy is from the elements' crystals and molecules, whose runs had their own cutoff and k-meshes, with no correction. The electrons' responses are plain r²SCAN's. The spectrum is of independent electrons on a finer mesh, with the empty bands raised by HSE06's shift. Tauc's line is fitted where α is 30,000 to 200,000 per cm, and no gap is given where it ends well below the cells' lowest transitions. The index is at 633 nm, from ε∞ in a finite field, with that spectrum's dispersion.", "check_against_measurements": {"summary": "Against measurements on dense films and bulk glasses of oxides and oxynitrides, this method's mean error, and its root-mean-square error in a change, were: density 1% low and 5% (45 cases); Young's modulus 18% low and 21% (29 cases); index 1% high and 3% (34 cases); dielectric constant κ 3% low and 37% (76 cases); Tauc gap 13% low and 23% (31 cases, and 1 with no value). Over amorphous materials of all sorts, they were 1% high and 2% for 50 bond lengths, and 1% high and 13% for 53 coordination numbers. No formation energy or thermal conductivity was compared.", "properties": {"density": {"bar": "met", "least_change_taken_as_resolved": "12%"}, "Young's modulus": {"bar": "missed, with an error in a change of 21% (23% among films), against a bar of 11% and 64% for predicting no change", "least_change_taken_as_resolved": "26%"}, "refractive index": {"bar": "missed, with an error in a change of 4.1% among films, against a bar of 3.5% and 19% for predicting no change", "least_change_taken_as_resolved": "7%"}, "dielectric constant κ": {"bar": "missed, with an error in a change of 37% (45% among films), against a bar of 15% and 90% for predicting no change", "least_change_taken_as_resolved": "57%"}, "Tauc gap": {"bar": "missed, with an error in a change of 23%, against a bar of 9% and 39% for predicting no change", "least_change_taken_as_resolved": "26%"}, "mean bond length": {"bar": "missed, with an error in a change of 2.7% among films, against a bar of 2% and 22% for predicting no change", "least_change_taken_as_resolved": "4%"}, "mean coordination number": {"bar": "missed, with an error in a change of 13% (15% among films), against a bar of 10% and 69% for predicting no change", "least_change_taken_as_resolved": "17%"}}}, "atoms_in_the_cell": {"Al": 29, "Hf": 6, "La": 3, "O": 60}, "density_g_per_cm3": 4.795, "youngs_modulus_gpa": 147.645, "mean_coordination": 5.132, "mean_bond_length_angstrom": 1.95, "formation_energy_ev_per_atom": -3.359, "static_dielectric_constant": 11.84, "refractive_index": 1.8, "tauc_gap_ev": 6.04, "bulk_modulus_gpa": 108.862, "shear_modulus_gpa": 57.947, "electronic_dielectric_constant": 3.179, "hse06_gap_between_levels_at_gamma_ev": 5.53, "failures": [], "structure_from_the_learned_potential": {"cubic_cell_side_angstrom": 10.396, "positions_angstrom": {"Al": [[6.892, 1.534, 5.321], [2.783, 3.524, 4.343], [7.018, 9.055, 6.726], [4.315, 8.958, 2.757], [7.712, 6.292, 0.482], [3.708, 0.676, 5.272], [4.617, 7.064, 8.066], [10.208, 4.801, 4.068], [8.814, 9.45, 0.678], [3.109, 3.734, 1.174], [1.796, 10.353, 3.059], [0.64, 0.265, 9.186], [5.132, 2.425, 3.106], [0.403, 5.116, 7.152], [0.39, 2.311, 1.203], [9.684, 7.306, 5.767], [4.895, 5.507, 0.203], [7.003, 0.51, 2.109], [7.237, 4.386, 4.693], [0.368, 5.364, 1.182], [9.3, 1.149, 3.193], [3.621, 5.469, 6.265], [7.211, 7.308, 3.807], [5.103, 5.605, 3.31], [4.951, 8.066, 5.26], [10.177, 3.089, 8.764], [3.483, 0.519, 0.64], [2.176, 5.567, 9.094], [0.266, 7.691, 3.362]], "Hf": [[5.795, 8.942, 0.065], [0.829, 1.881, 5.847], [7.363, 0.92, 8.802], [1.821, 8.269, 0.193], [9.254, 8.004, 8.722], [7.577, 3.787, 1.829]], "La": [[7.024, 4.388, 8.081], [2.066, 8.853, 6.745], [3.739, 2.008, 8.313]], "O": [[8.729, 10.12, 2.285], [3.755, 0.193, 6.958], [6.583, 5.967, 4.89], [9.306, 10.239, 9.447], [6.669, 8.632, 4.916], [2.205, 5.043, 7.219], [1.563, 6.265, 0.299], [8.967, 7.487, 3.981], [8.492, 2.653, 8.9], [3.833, 4.901, 4.62], [8.242, 6.308, 9.102], [1.946, 10.33, 0.009], [1.062, 0.851, 7.558], [10.127, 8.205, 0.465], [9.721, 1.223, 4.878], [3.512, 4.624, 9.863], [6.543, 4.749, 0.198], [3.572, 7.176, 6.071], [4.836, 7.347, 3.531], [5.949, 2.336, 8.529], [6.157, 2.11, 1.714], [0.082, 6.864, 7.484], [1.938, 0.371, 4.771], [7.664, 8.073, 0.53], [8.606, 4.232, 3.609], [5.505, 8.165, 7.03], [7.101, 9.212, 8.631], [1.367, 8.732, 2.452], [3.811, 8.439, 1.02], [7.146, 0.472, 6.696], [8.66, 8.356, 6.761], [9.022, 5.114, 0.993], [2.948, 7.238, 8.772], [6.049, 3.954, 3.391], [7.518, 1.34, 3.68], [4.901, 5.368, 7.49], [4.055, 9.43, 4.538], [5.18, 1.54, 4.641], [6.883, 6.22, 2.28], [9.078, 2.426, 1.744], [0.87, 8.874, 8.76], [1.036, 3.596, 4.404], [0.516, 4.683, 9.025], [7.155, 3.202, 5.93], [3.418, 0.199, 2.38], [3.461, 2.921, 2.849], [9.826, 5.498, 5.626], [4.213, 5.148, 1.784], [1.279, 3.828, 1.376], [0.756, 7.976, 5.035], [0.511, 1.976, 9.889], [10.368, 3.341, 7.023], [3.346, 2.219, 0.32], [5.877, 9.536, 2.121], [0.649, 1.129, 2.456], [0.468, 5.968, 2.88], [5.404, 6.975, 9.718], [2.948, 2.454, 5.746], [4.682, 0.078, 9.802], [7.245, 0.209, 0.335]]}}, "structure_relaxed_by_dft": {"cubic_cell_side_angstrom": 10.381, "positions_angstrom": {"Al": [[6.893, 1.54, 5.313], [2.774, 3.523, 4.337], [7.014, 9.051, 6.704], [4.305, 8.938, 2.76], [7.695, 6.273, 0.48], [3.712, 0.684, 5.278], [4.609, 7.055, 8.032], [10.183, 4.796, 4.057], [8.813, 9.429, 0.691], [3.099, 3.733, 1.177], [1.812, 10.342, 3.06], [0.642, 0.26, 9.179], [5.119, 2.42, 3.099], [0.384, 5.111, 7.146], [0.393, 2.306, 1.208], [9.675, 7.299, 5.76], [4.876, 5.497, 0.191], [6.994, 0.501, 2.111], [7.223, 4.394, 4.672], [0.364, 5.361, 1.177], [9.289, 1.142, 3.193], [3.611, 5.446, 6.254], [7.21, 7.318, 3.783], [5.092, 5.605, 3.302], [4.944, 8.053, 5.253], [10.159, 3.076, 8.757], [3.502, 0.523, 0.635], [2.16, 5.565, 9.074], [0.277, 7.682, 3.352]], "Hf": [[5.787, 8.912, 0.076], [0.823, 1.889, 5.839], [7.335, 0.911, 8.799], [1.832, 8.254, 0.196], [9.202, 8.002, 8.716], [7.561, 3.766, 1.818]], "La": [[7.019, 4.368, 8.075], [2.059, 8.845, 6.748], [3.708, 2.024, 8.307]], "O": [[8.714, 10.099, 2.293], [3.752, 0.202, 6.964], [6.561, 5.975, 4.853], [9.294, 10.214, 9.448], [6.658, 8.627, 4.9], [2.188, 5.038, 7.205], [1.558, 6.257, 0.29], [8.964, 7.48, 3.974], [8.476, 2.624, 8.894], [3.827, 4.899, 4.605], [8.221, 6.277, 9.081], [1.974, 10.316, 10.37], [1.058, 0.865, 7.556], [10.127, 8.183, 0.497], [9.704, 1.206, 4.878], [3.491, 4.613, 9.842], [6.525, 4.737, 0.208], [3.581, 7.16, 6.088], [4.794, 7.337, 3.533], [5.928, 2.334, 8.505], [6.139, 2.093, 1.705], [0.071, 6.856, 7.48], [1.944, 0.394, 4.766], [7.674, 8.054, 0.492], [8.591, 4.223, 3.59], [5.505, 8.167, 7.019], [7.122, 9.183, 8.605], [1.401, 8.717, 2.456], [3.822, 8.422, 1.018], [7.144, 0.479, 6.687], [8.648, 8.346, 6.741], [9.006, 5.098, 0.986], [2.947, 7.232, 8.76], [6.038, 3.954, 3.371], [7.506, 1.351, 3.668], [4.896, 5.345, 7.474], [4.046, 9.424, 4.542], [5.175, 1.545, 4.642], [6.866, 6.243, 2.261], [9.065, 2.411, 1.741], [0.858, 8.859, 8.757], [1.027, 3.591, 4.4], [0.511, 4.67, 9.016], [7.146, 3.21, 5.91], [3.43, 0.199, 2.372], [3.448, 2.916, 2.848], [9.792, 5.488, 5.619], [4.203, 5.14, 1.777], [1.274, 3.826, 1.379], [0.769, 7.96, 5.026], [0.511, 1.965, 9.881], [10.328, 3.34, 7.015], [3.355, 2.22, 0.323], [5.881, 9.498, 2.128], [0.655, 1.115, 2.451], [0.468, 5.958, 2.873], [5.397, 6.96, 9.691], [2.943, 2.465, 5.752], [4.703, 0.073, 9.781], [7.231, 0.195, 0.34]]}}, "run_times": ["melt and quench on the learned potential PET-MAD-S 1.6 (with VASP's single points, to correct its pressure), 6 runs (98 to 103 atoms): 2,824 to 9,657 s each on 4 vCPUs (AMD EPYC, Intel Xeon).", "r²SCAN+rVV10 relaxation in VASP, 6 runs (98 to 103 atoms): 341 to 886 s each on 16 vCPUs (AMD EPYC).", "r²SCAN response to a field in VASP, 4 runs (98 to 103 atoms): 774 to 2,911 s each on 16 vCPUs (AMD EPYC, Intel Xeon).", "r²SCAN+rVV10 force constants in VASP, 4 runs (98 to 103 atoms): 559 to 1,352 s each on 16 vCPUs (AMD EPYC).", "r²SCAN+rVV10 elastic constants in VASP, 6 runs (98 to 103 atoms): 927 to 2,532 s each on 16 vCPUs (AMD EPYC, Intel Xeon).", "HSE06 levels in VASP, 4 runs (98 to 103 atoms): 133 to 213 s each on 16 vCPUs (AMD EPYC, Intel Xeon).", "r²SCAN optical spectrum in VASP, 4 runs (98 to 103 atoms): 482 to 1,014 s each on 16 vCPUs (AMD EPYC, Intel Xeon)."]}